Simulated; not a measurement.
{"formula": "Ba3(BO3)P", "space_group": "P6_3/mmc", "property": "self-trapping of a carrier as a small polaron", "of": {"carrier": "electron"}, "method": {"name": "r²SCAN supercell at one k-point, searched from several distortions in PBEsol, with the carrier's self-interaction avoided by taking its energy from an orbital of the distorted, neutral cell and its forces from a run with a twentieth of it", "program": "VASP 6.6.1, with our DFT code for the permittivities", "known_error": "In 34 cases in oxides and halides, of which only three were free holes, it agreed with measurement on whether a carrier traps itself."}, "notes": ["A starting distortion around a single atom was calculated for Ba, and for no other element.", "Only a few of the crystal's bonds and sites were distorted, so a trap elsewhere isn't ruled out.", "The remaining notes are on the crystal's structure and ground state.", "The gap in r²SCAN is typically 20 to 30% too narrow, by our tests."], "values": {"trapping_energy_eV": 0.0}, "structure": {"cell": {"a": 5.515, "c": 13.615}, "sites": [["Ba", "2b", 0, 0, 0.25], ["Ba", "4f", "1/3", "2/3", 0.5989], ["B", "2c", "1/3", "2/3", 0.25], ["P", "2a", 0, 0, 0], ["O", "6h", 0.4785, 0.957, 0.25]], "relaxed_in": "r²SCAN", "starting_structure": "a measured one from the Crystallography Open Database"}, "ground_state": {"method": "r²SCAN", "program": "our DFT code", "energy_above_hull_meV_per_atom": 0, "magnetic_order": "none"}, "notes_on_the_results": {"notes": ["The supercell has 48 atoms, and its images lie 9.6 Å apart. In that cell, at one mean-value k-point, away from Γ, VASP relaxed three starting distortions with PBEsol, in which none bound the electron, and then the likeliest of them with r²SCAN. In r²SCAN, at that k-point, the undistorted cell's lowest empty orbital is 95% on Ba, counting only what lies within spheres about the atoms, which would miss much of it if it is s-like.", "No self-trapped electron was found. From the likeliest starting structure it spread too far to count as localised in both functionals, even when the forces that it exerts on the atoms were artificially increased. So the trapping energy is given as 0. A large polaron, wider than the cell, isn't ruled out."]}, "run_times": {"this_property": ["Our DFT code, r²SCAN single point (16 atoms, 32 k-points): 7 s on 4 vCPUs (AMD EPYC).", "Our DFT code, r²SCAN DFPT Γ-point phonons, permittivity and Born charges with their ground state (16 atoms, 50 k-points, further k-points of its own for the field's response): 51 s on 16 vCPUs (AMD EPYC).", "pydefect, finite-size charge corrections: 2 s on 4 vCPUs (Intel Xeon)."]}}